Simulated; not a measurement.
{"formula": "Sr4Nb2O9", "space_group": "P-1", "property": "orbital make-up of the electronic states", "method": {"name": "r²SCAN, with Löwdin's projections of the states", "program": "our DFT code", "known_error": "In our tests on 61 crystals, our DFT code and VASP agreed within 0.05 eV on a centre and 1 point on a share nine times in ten, but another choice of orbitals often changes a share by 10 to 60% of itself, and typically moves a centre by 0.1 eV, or by 0.3 for an early metal's d and 0.7 for a metal's p."}, "notes": ["Our DFT code projects the states on free atoms' orbitals, made orthogonal by Löwdin's method, and our own script averages over energy, so counts and shares are approximate.", "A shell's centre is the mean energy of the middle 80% of its filled states, over all its element's atoms, and its marks are the means around their 10% and 90% points. Its count includes its share of the bonds, so a formally empty shell has one too.", "What a shell has below the lowest energy that is counted, as in the 2s bands of N, O and F, is left out, so its count can be short.", "Energies are from the valence-band top, and states are counted down to −12 eV. A shell may have gaps between its marks, so its centre is a mean and needn't be a level. Weight in a distant band can pull a mark far out, and the centre too.", "The shares of the highest filled and the lowest empty state are means over any states that are degenerate with them. Those within 0.3 eV can differ, since a flatter band nearby can outweigh that state.", "The rest of the states lies in shells that aren't named, such as most elements' outer s, or in no orbital, as between the atoms. Most metals' empty p shells aren't projected on, so their neighbours' counts and shares take in part of that weight.", "The empty d shell of Sr is projected on for the shares, and not for the counts.", "The d shell of Sr is wide enough to take in part of the neighbours' states, so its weight in the filled states can be too high.", "The remaining notes are on the crystal's structure and ground state.", "The gap in r²SCAN is typically 20 to 30% too narrow, by our tests."], "caution": "The crystal's structure or ground state is in some doubt; see the notes after the results.", "structure": {"cell": {"a": 5.787, "b": 5.803, "c": 14.895, "alpha": 89.99, "beta": 88.73, "gamma": 60.2}, "sites": [["Sr", "2i", -0.0037, 0.0138, 0.236], ["Sr", "2i", 0.3173, 0.3407, 0.0782], ["Sr", "2i", 0.3346, 0.3187, 0.5717], ["Sr", "2i", 0.3422, 0.3409, 0.3345], ["Nb", "1a", 0, 0, 0], ["Nb", "1b", 0, 0, 0.5], ["Nb", "2i", 0.3501, 0.3228, 0.8354], ["O", "2i", 0.1049, 0.4698, 0.7443], ["O", "2i", 0.1167, 0.1923, 0.9124], ["O", "2i", 0.1322, 0.6834, 0.9153], ["O", "2i", 0.2046, 0.9279, 0.6169], ["O", "2i", 0.2343, 0.1197, 0.4436], ["O", "2i", 0.2493, 0.6413, 0.453], ["O", "2i", 0.3585, 0.8337, 0.0513], ["O", "2i", 0.4155, 0.5624, 0.2057], ["O", "2i", 0.4437, 0.0242, 0.2092]], "relaxed_in": "r²SCAN", "starting_structure": "a calculated one from the Alexandria database"}, "values": {"filled_shells": {"Nb 4d": {"electrons_per_atom": 2.6, "centre_eV": -4.02, "lower_mark_eV": -5.3, "upper_mark_eV": -2.7}, "O 2p": {"electrons_per_atom": 5.1, "centre_eV": -2.46, "lower_mark_eV": -4.6, "upper_mark_eV": -0.6}}, "shares_within_0.3_eV_of_the_valence_band_top_percent": {"O 2p": 93, "Sr 4d": 5, "the rest": 2}, "shares_within_0.3_eV_of_the_conduction_band_bottom_percent": {"Nb 4d": 75, "O 2p": 17, "Sr 4d": 4, "the rest": 4}, "shares_of_the_highest_filled_state_percent": {"O 2p": 93, "Sr 4d": 5, "the rest": 2}, "shares_of_the_lowest_empty_state_percent": {"Nb 4d": 75, "O 2p": 14, "Sr 4d": 6, "the rest": 6}}, "ground_state": {"method": "r²SCAN", "program": "our DFT code", "energy_above_hull_meV_per_atom": 29, "magnetic_order": "none"}, "notes_on_the_results": {"notes": ["The remaining notes are on the crystal's structure and ground state.", "The crystal lies 29 meV per atom above another structure of this formula, one from the Materials Project in space group P6_3/m."]}, "run_times": {"this_property": ["Our DFT code, r²SCAN single point with density of states, 2 runs (30 atoms, 75 k-points, 484-point k-mesh for the density of states): 1.8 to 2.0 min each on 16 vCPUs (AMD EPYC).", "Of these, the runs added for the analysis of the shells (methods run: r²SCAN) used 29 vCPU-minutes.", "Of these, the runs added for the analysis of the band edges (methods run: r²SCAN) used 32 vCPU-minutes.", "A calculation may also rest on runs that weren't added for it."]}}